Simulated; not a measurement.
{"formula": "Ca2Sc2Sn2O", "space_group": "I4/mmm", "property": "electric field gradients and quadrupole couplings", "method": {"name": "r²SCAN", "program": "dft", "known_error": "In our tests on 74 crystals, 83 quadrupole couplings of various elements lay typically 10% from the measured ones, and within 25% four times in five, though small ones can be far off."}, "notes": ["The gradients are for atoms at rest. Vzz is the tensor's principal value of largest size. A coupling is the size of eQVzz/h, for the isotope's tabulated quadrupole moment Q (Stone, IAEA, INDC(NDS)-0833, 2021).", "Spin–orbit coupling is left out, which can move the gradients at and beside Sn. In our tests it moved some heavy elements' by next to nothing, and Bi's in Bi₂Se₃ by over half."], "caution": "Some of these results are doubtful; see the notes after them.", "structure": {"cell": {"a": 4.455, "c": 16.284}, "sites": [["Ca", "4e", 0, 0, 0.1678], ["Sc", "4c", 0, 0.5, 0], ["Sn", "4e", 0, 0, 0.3717], ["O", "2a", 0, 0, 0]], "relaxed_in": "r²SCAN", "starting_structure": "a calculated one from the Alexandria database"}, "values": {"sites": {"Ca": {"Vzz_1e21_V_per_m2": 0.7, "asymmetry": 0.0, "isotope": "43Ca", "quadrupole_coupling_size_MHz": 0.694, "highest_NQR_line_MHz": 0.149}, "Sc": {"Vzz_1e21_V_per_m2": -1.68, "asymmetry": 0.55, "Vzz_axis": "at right angles to c (towards a neighbouring O)", "isotope": "45Sc", "quadrupole_coupling_size_MHz": 8.92, "highest_NQR_line_MHz": 1.85}, "Sn": {"Vzz_1e21_V_per_m2": -1.61, "asymmetry": 0.0}, "O": {"Vzz_1e21_V_per_m2": -0.18, "asymmetry": 0.0, "isotope": "17O", "quadrupole_coupling_size_MHz": 0.11, "highest_NQR_line_MHz": 0.033}}}, "ground_state": {"method": "r²SCAN", "program": "dft", "energy_above_hull_meV_per_atom": 0, "magnetic_order": "none"}, "notes_on_the_results": {"notes": ["At Ca, Sn and O, a coarser mesh of k-points may change the gradient by up to a quarter, or by 0.04 × 10²¹ V/m² where it is small.", "The remaining notes are on the crystal's structure and ground state.", "The ground state's bands, in r²SCAN, touch or overlap only slightly, and that functional can close a real gap."]}, "run_times": {"this_property": ["r²SCAN single point with electric field gradients (7 atoms, 2,700 k-points): 13 s on 16 vCPUs (AMD EPYC).", "r²SCAN single point with electric field gradients (7 atoms, 1,125 k-points): 15 s on 4 vCPUs (AMD EPYC).", "Together these used 4.5 vCPU-minutes."]}}